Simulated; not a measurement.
{"formula": "Cs2La2Te3S", "space_group": "P3m1", "property": "spin–orbit splittings at the band edges", "method": {"name": "r²SCAN with spin–orbit coupling", "program": "dft", "known_error": "In our tests on 11 semiconductors with no atom heavier than tellurium, r²SCAN's split-off energies were typically 5% under the measured ones (in Carrier and Wei, arXiv:cond-mat/0403409), while its gaps are usually too narrow, and its spin splittings have had only one test against measurement (Sakano et al., arXiv:1205.3005)."}, "notes": ["The bands, and so the gap, were made self-consistent with spin–orbit coupling, with no atom moved.", "The remaining notes are on the crystal's structure and ground state.", "The gap in r²SCAN+rVV10 is typically 20 to 30% too narrow, by our tests.", "With spin–orbit coupling a gap in r²SCAN+rVV10 is usually too narrow, so it needn't be nearer the real one than the gap without."], "values": {"r²SCAN_gap_without_the_coupling_eV": 1.87, "r²SCAN_gap_with_the_coupling_eV": 1.62, "valence_top_at": "Γ", "conduction_bottom_at": "M", "valence_spin_splitting_meV": 0, "valence_spin_splitting_coefficient_α_eV_Å": "under 0.05", "conduction_spin_splitting_meV": 0, "conduction_spin_splitting_coefficient_α_eV_Å": "under 0.05"}, "structure": {"cell": {"a": 4.597, "c": 17.371}, "sites": [["Cs", "1a", 0, 0, 0], ["Cs", "1b", "1/3", "2/3", 0.4794], ["La", "1c", "2/3", "1/3", 0.219], ["La", "1c", "2/3", "1/3", 0.7403], ["Te", "1a", 0, 0, 0.3255], ["Te", "1a", 0, 0, 0.6357], ["Te", "1b", "1/3", "2/3", 0.8459], ["S", "1b", "1/3", "2/3", 0.1413]], "relaxed_in": "r²SCAN+rVV10", "starting_structure": "a calculated one from the Open Quantum Materials Database"}, "ground_state": {"method": "r²SCAN+rVV10", "program": "dft", "energy_above_hull_meV_per_atom": 21, "magnetic_order": "none"}, "notes_on_the_results": {"notes": ["Without the coupling, neither edge is a threefold level that lies clear of the other bands, so no split-off energy is given.", "Spins at the valence edge: the band's two branches lie within 1 meV of each other. Near Γ they have no splitting that is linear in k, or one with a coefficient under 0.05 eV Å.", "Spins at the conduction edge: the band's two branches lie within 1 meV of each other. Near M they have no splitting that is linear in k, or one with a coefficient under 0.05 eV Å. The fit gives about 0.009, which is too small to be resolved here."]}, "run_times": {"this_property": ["r²SCAN single point, 2 runs (8 atoms): 7 s (36 k-points) and 24 s (144 k-points) on 4 vCPUs (Intel Xeon).", "r²SCAN single point with band energies, 3 runs (8 atoms, 36 k-points): from 8 s (bands at 12 k-points) to 37 s (bands at 50 k-points) on 4 vCPUs (Intel Xeon), summing to 76 s.", "r²SCAN+SOC single point with band energies (8 atoms, 36 k-points, with a search for the band edges over many further k-points): 29 s on 16 vCPUs (Intel Xeon).", "Together these used 15 vCPU-minutes."]}}